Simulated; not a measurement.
{"formula": "Li3BiMnO6", "space_group": "C2", "property": "effective masses", "method": {"name": "r²SCAN+U without spin–orbit coupling or phonons, as the bare bands' conductivity masses, averaged over each edge's carriers at 300 K", "program": "The DFT code and BoltzTraP2 26.3.1"}, "notes": ["A carrier's mass is the harmonic mean over directions.", "The distance to the next band is the least at one k-point, among the states within 0.1 eV of the edge.", "The masses are averaged over magnetic domains.", "Spin–orbit coupling on its heavy atoms can change the masses markedly.", "The moments are held in their order, which a real crystal may have lost at 300 K. Another order, even of nearly the same energy, can halve or double a heavy mass.", "These masses can depend strongly on the U, and with the same U two codes differed by a quarter in one of our tests. Real carriers in such a crystal may hop as small polarons, which are left out.", "The remaining notes are on the crystal's structure and ground state.", "In our tests on oxides, the gap in r²SCAN with a U missed measured ones by 0.5 eV on average, and was about as often too wide as too narrow.", "r²SCAN+U can choose the wrong magnetic order, or give one to a crystal that really has none."], "caution": "Some of these results are doubtful; see the notes after them.", "values": {"electron_mass_mₑ": 1.2, "electron_masses_by_direction_mₑ": {"along b": 0.78, "normal to the bc plane": 1.0, "along c": 3.1}, "electron_density_of_states_mass_mₑ": 1.2, "effective_density_of_conduction_states_at_300_K_per_cm3": 3.3e+19, "distance_to_the_next_conduction_band_of_its_spin_eV": 0.32, "hole_mass_mₑ": 14, "hole_masses_by_direction_mₑ": {"at 15° from c": 9.6, "across that direction": 18}, "hole_density_of_states_mass_mₑ": 19, "effective_density_of_valence_states_at_300_K_per_cm3": 2.1e+21, "distance_to_the_next_valence_band_of_its_spin_eV": 0.01}, "structure": {"cell": {"a": 5.106, "b": 9.308, "c": 5.124, "beta": 103.92}, "sites": [["Li", "2a", 0, 0, 0], ["Li", "2a", 0, 0.3381, 0], ["Li", "2b", 0, 0.2228, 0.5], ["Bi", "2b", 0, 0.5559, 0.5], ["Mn", "2b", 0, 0.8799, 0.5], ["O", "4c", 0.2096, 1.0223, 0.7232], ["O", "4c", 0.2149, 0.7307, 0.7056], ["O", "4c", 0.2549, 0.8929, 0.2777]], "relaxed_in": "r²SCAN+U (U = 1.7 eV on Mn)", "starting_structure": "a calculated one from the Open Quantum Materials Database"}, "ground_state": {"method": "r²SCAN+U", "program": "dft", "energy_above_hull_meV_per_atom": 66, "magnetic_order": "antiferromagnetic"}, "notes_on_the_results": {"notes": ["The magnetic cell is twice as large as the crystal's primitive cell. That folds the bands, so the next band can be the same one, brought from another wavevector.", "A check of the slopes at some points suggests that the interpolation makes the holes about 11% too heavy."], "on_the_method": {"known_error": "We have no test on magnets or on bands as narrow as its holes', whose masses depend strongly on the functional and the U, and whose real carriers often hop as small polarons."}}, "run_times": {"this_property": ["r²SCAN+U single point with band energies, 6 runs (22 atoms, 160 k-points, spin-polarised): from 32 s (bands at 1 k-point) to 3.5 min (bands at 320 k-points) on 16 vCPUs (Intel Xeon), summing to 13 min.", "BoltzTraP2, band interpolation and Boltzmann transport (22 atoms, 20 bands, 656 irreducible k-points): 15 s on 4 vCPUs (AMD EPYC).", "Together these used 3.4 vCPU-hours."]}}